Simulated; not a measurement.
{"formula": "MnO", "space_group": "Fm-3m", "property": "lattice thermal conductivity", "of": {"temperature_K": 600}, "method": {"name": "the phonons' Boltzmann equation with three-phonon, four-phonon and isotope scattering but none by spins, and wave-like tunnelling between branches, on forces from r²SCAN+U", "program": "The DFT code, phono3py 4.13 and FourPhonon 1.3, with our own scripts for the force constants", "known_error": "In our tests near 300 K, some in PBEsol, crystals that were too anharmonic for this method or had imaginary modes came out at 0.3 to 4 times the measured value."}, "notes": ["Wavevectors q are in the reciprocal axes of the conventional cell.", "The remaining notes are on the crystal's structure and ground state.", "In our tests on oxides of divalent Mn or Ni, the gap in r²SCAN with a U was mostly too narrow, by up to 1.8 eV.", "r²SCAN+U can choose the wrong magnetic order, or give one to a crystal that really has none."], "caution": "Some of these results are doubtful; see the notes after them.", "values": {"conductivity_W_per_m_K": null}, "structure": {"cell": {"a": 4.442}, "sites": [["Mn", "4a", 0, 0, 0], ["O", "4b", 0.5, 0.5, 0.5]], "relaxed_in": "r²SCAN+U (U = 1.7 eV on Mn)", "starting_structure": "a measured one from the Crystallography Open Database"}, "ground_state": {"method": "r²SCAN+U", "program": "dft", "energy_above_hull_meV_per_atom": 0, "magnetic_order": "antiferromagnetic"}, "notes_on_the_results": {"notes": ["The conductivity isn't settled, since at 600 K the calculated widths of its phonons are on average 10.1% of their frequencies, and we trust this perturbation theory only up to 8%. The fitted force constants give no imaginary phonon.", "The solution itself came to 6.04 W/(m K), as a mean over directions. That and the figures below may be far off, and count as no values. In our tests, crystals that were too anharmonic mostly came out at 0.4 to 0.9 times their measured conductivities, but CuI at 4 times. The force constants were fitted to the forces in 66 randomly displaced supercells, with Born charges found by perturbation theory with PBEsol+U, on the crystal as relaxed in that, with a U of 3.9 eV on Mn.", "The forces are those of the antiferromagnetic state that was calculated, at 0 K. Its spins then have less symmetry than the crystal, so the fit averages the force constants over their domains, and misses the harmonic forces by 7.5%. Heat that the spins carry is left out, and so is their scattering of phonons. That scattering would lower the lattice's part, above all where the spins are disordered. In our test at 300 K, MnF₂, MnO and MnTe, and NiO and Fe₂O₃ with a U, came out at 0.7 to 1.4 times their measured conductivities, but Cr₂O₃ at 3.4 times.", "The heat capacity is 3.64 MJ/(m³ K). In displacements as large as classical thermal motion's, the cubic forces are 26% of the harmonic ones. The strongest bonds set that figure, which says little of a loosely held atom. Over all the modes, most of which carry little heat, the phonons' widths are on average 10.1% of their frequencies. Four-phonon collisions make 29% of the scattering of those that carry the heat.", "Half of the heat is carried by phonons below 81 cm⁻¹, and nine tenths below 253, in a spectrum that reaches 521. Half is carried by free paths of over 17 nm, in modes that hold 0.76% of the heat capacity. Half is carried by phonons that are faster than 3.5 km/s, and half by those that live longer than 4.2 ps. These medians follow whichever modes still carry the heat, so more scattering can raise them.", "By frequency, in steps of 50 cm⁻¹ from zero, the shares of the heat are 28, 28, 14, 12, 7, 5 and 3%, with 2% above 350. By branch, counted from the lowest at each wavevector, they are 16, 41, 34, 4, 4 and 1%.", "These are the 8 modes with the largest shares of the heat on this mesh of 9,261 wavevectors, each with its number of equivalent wavevectors, its frequency, speed and lifetime, and their joint share: branch 3 at q = (1/21, 1/21, 1/21), ×8, 42 cm⁻¹, 6.8 km/s, 39 ps, 9.4%; branch 2 at q = (2/21, 2/21, 0), ×12, 38 cm⁻¹, 3.8 km/s, 51 ps, 4.4%; branch 2 at q = (2/21, 0, 0), ×6, 27 cm⁻¹, 3.7 km/s, 86 ps, 4.3%; branch 1 at q = (2/21, 0, 0), ×6, 27 cm⁻¹, 3.7 km/s, 86 ps, 4.3%; branch 2 at q = (4/21, 2/21, 0), ×24, 59 cm⁻¹, 3.5 km/s, 30 ps, 3.8%; branch 3 at q = (2/21, 2/21, 0), ×12, 67 cm⁻¹, 6.4 km/s, 9.8 ps, 2.5%; branch 2 at q = (1/7, 1/21, 1/21), ×24, 42 cm⁻¹, 3.4 km/s, 18 ps, 2.4%; branch 3 at q = (1/7, 1/21, 1/21), ×24, 77 cm⁻¹, 6.4 km/s, 4.8 ps, 2.2%. The modes nearest Γ also stand for the longer waves that the mesh misses, so their shares, and those of the lowest frequencies, depend on the mesh. The four-phonon rates are sampled at random, so the lifetime and share of a mode that is scattered mostly that way can be far off.", "It would be 45% higher without four-phonon scattering, the same with one isotope of each element, and 1% lower by relaxation times, which treat every collision as resisting the flow. Tunnelling between modes gives 6% of it, or 0.39 W/(m K), which is left out of the shares of the heat above. Our own correction for the longest sound waves, which phono3py's mesh samples poorly, gives 10% of the conductivity. In grains of 100 nm, whose walls scatter every phonon, it is 4.37 W/(m K), or 72% as much. Of the heat in those grains, tunnelling aside, half is carried below 123 cm⁻¹ and nine tenths below 273, and the lowest three branches carry 87%. Tunnelling isn't calculated again for the mean values without four-phonon scattering, with one isotope of each element and in grains, but is held at 0.39 W/(m K).", "By the fitted force constants, the lowest optical mode at Γ is 257 cm⁻¹, with 77% of its kinetic energy on O and 23% on Mn; and the lowest mode of the waves that double the cell, at L, is 133 cm⁻¹, moving the atoms mostly across the wavevector, with 100% of its kinetic energy on Mn.", "At 600 K its phonons are strongly damped. Heat then also shifts their frequencies, which is left out, and can change the value by a third or more.", "A separate calculation of its harmonic spectrum, by frozen waves, found no imaginary mode at its own wavevectors.", "The remaining notes are on the crystal's structure and ground state.", "The lowest calculated mixture of competing phases rests on the fitted energy of Mn, with which that metal's compounds are usually off by 0.1 eV for each of its atoms, and seldom by over 0.3. Alloys and other metal-rich compounds of Mn are left out in r²SCAN+U, and one of them might lower the mixture.", "In its magnetic order, a distortion strains the crystal by up to 1.4%, which is averaged out in the structure that is given."]}, "run_times": {"this_property": ["Drawing of randomly displaced supercells: 1 s on 4 vCPUs (AMD EPYC).", "r²SCAN+U single point, 8 runs (spin-polarised): from 9 s (32 atoms, 16 k-points) to 64 s (32 atoms, 18 k-points) on 16 vCPUs (Intel Xeon), summing to 3.9 min.", "r²SCAN+U single point, 62 runs (spin-polarised): from 19 s (16 atoms, 12 k-points) to 81 s (32 atoms, 12 k-points) on 4 vCPUs (Intel Xeon), summing to 46 min.", "PBEsol+U single point, 2 runs (4 atoms, spin-polarised): 7 s (196 k-points) and 9 s (864 k-points) on 4 vCPUs (Intel Xeon).", "PBEsol+U relaxation (4 atoms, 196 k-points, spin-polarised, 5 steps): 15 s on 4 vCPUs (Intel Xeon).", "PBEsol+U single point with band energies, 2 runs (4 atoms, 864 k-points, spin-polarised): 11 s (bands at 18 k-points) and 14 s (bands at 150 k-points) on 4 vCPUs (Intel Xeon).", "PBEsol+U DFPT permittivity and Born charges with their ground state (4 atoms, 432 k-points, 576-point k-mesh for the field's response in a reduced basis, 2,048-point k-mesh for the sum of the electric susceptibility, spin-polarised): 4.4 min on 4 vCPUs (Intel Xeon).", "phono3py and FourPhonon, phonon Boltzmann transport with three-phonon scattering and randomly sampled four-phonon processes, after a fit of force constants to given forces (2 atoms, 9,261 three-phonon q-points): 2.0 min on 16 vCPUs (Intel Xeon).", "Together these used 5.0 vCPU-hours."]}}